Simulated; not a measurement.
{"formula": "MgFeB4", "space_group": "Cmmm", "property": "orbital make-up of the electronic states", "method": {"name": "r²SCAN, with Löwdin's projections of the states", "program": "our DFT code", "known_error": "In our tests on 61 crystals, our DFT code and VASP agreed within 0.05 eV on a centre and 1 point on a share nine times in ten, but another choice of orbitals often changes a share by 10 to 60% of itself, and typically moves a centre by 0.1 eV, or by 0.3 for an early metal's d and 0.7 for a metal's p."}, "notes": ["Our DFT code projects the states on free atoms' orbitals, made orthogonal by Löwdin's method, and our own script averages over energy, so counts and shares are approximate.", "A shell's centre is the mean energy of the middle 80% of its filled states, over all its element's atoms, and its marks are the means around their 10% and 90% points. Its count includes its share of the bonds, so a formally empty shell has one too.", "Energies are from the Fermi level, and states are counted down to −12 eV, or −17 for B 2p. A shell may have gaps between its marks, so its centre is a mean and needn't be a level. Weight in a distant band can pull a mark far out, and the centre too.", "Densities of states are of both spins, and are converged to about 5%, except beside narrow peaks and in dips. Those at the Fermi level are averaged over about 0.1 eV, so beside a steep edge they take in its tail.", "The rest of the states lies in shells that aren't named, such as most elements' outer s, or in no orbital, as between the atoms. Most metals' empty p shells aren't projected on, so their neighbours' counts and shares take in part of that weight.", "The remaining notes are on the crystal's structure and ground state.", "r²SCAN puts the magnetic metals Cr, Fe and Co too low in energy beside many of their compounds, so one that has been made can seem unstable, most of all where that element is among its competing phases.", "r²SCAN can give a metal moments that are too large, or that the real one lacks, and can choose the wrong order."], "caution": "The crystal's structure or ground state is in some doubt; see the notes after the results.", "structure": {"cell": {"a": 7.062, "b": 9.103, "c": 3.167}, "sites": [["Mg", "4i", 0, 0.1981, 0], ["Fe", "4g", 0.3297, 0, 0], ["B", "4h", 0.1252, 0, 0.5], ["B", "4j", 0, 0.4066, 0.5], ["B", "8q", 0.2248, 0.342, 0.5]], "relaxed_in": "r²SCAN", "starting_structure": "a calculated one, made by putting other elements into a structure from the Materials Project or the Crystallography Open Database and relaxing it with the learned potential PET-OMat"}, "values": {"filled_shells": {"Fe 3d": {"electrons_per_atom": 6.8, "centre_eV": -2.7, "lower_mark_eV": -5.8, "upper_mark_eV": -0.9}, "B 2p": {"electrons_per_atom": 2.8, "centre_eV": -4.95, "lower_mark_eV": -10.1, "upper_mark_eV": -1.6}}, "states_at_the_fermi_level_per_eV_per_atom": 0.018, "mean_states_per_eV_per_atom_in_ranges_from_the_fermi_level": {"−1.5 to 0 eV": 0.3, "−0.3 to 0 eV": 0.038, "0 to 0.3 eV": 0.18, "0 to 1.5 eV": 0.28}, "shares_at_the_fermi_level_percent": {"Fe 3d": 65, "B 2p": 32, "the rest": 3}, "states_at_the_fermi_level_per_eV_per_atom_of_its_element": {"Fe 3d": 0.069, "B 2p": 0.009}}, "ground_state": {"method": "r²SCAN", "program": "our DFT code", "energy_above_hull_meV_per_atom": 8, "magnetic_order": "antiferromagnetic"}, "notes_on_the_results": {"notes": ["Within 1.5 eV of the Fermi level the density of states, per eV and atom and averaged over about 0.1 eV, is highest (0.49) at −1.10 eV. Within 1.5 eV of the Fermi level it is lowest (0.011) at −0.05 eV.", "The remaining notes are on the crystal's structure and ground state.", "The crystal lies 8 meV per atom above another structure of this formula, one from OQMD in space group Pbam."]}, "run_times": {"this_property": ["Our DFT code, r²SCAN single point with density of states (24 atoms, 294 k-points, 1,584-point k-mesh for the density of states, spin-polarised): 49 s on 16 vCPUs (AMD EPYC)."]}}